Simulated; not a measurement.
{"formula": "CaMg2As2", "space_group": "P-3m1", "property": "Seebeck coefficient against doping and temperature", "of": {"carriers": "holes"}, "method": {"name": "Boltzmann equation at a constant relaxation time, on HSE06's bands with spin–orbit coupling, as our own script fitted them to its levels and r²SCAN's", "program": "The DFT code and BoltzTraP2 26.3.1"}, "notes": ["BoltzTraP2 interpolated the bands from 546 k-points that symmetry leaves distinct, and misses further points near the edges by about 1 meV.", "Each mass is that of one parabolic band with as many holes and the same conductivity or Seebeck coefficient.", "The values without an axis are for grains of all orientations side by side.", "While one sign of carrier conducts, the coefficient depends on how the relaxation time changes with energy, and not on its length. The second set of values has scattering in proportion to the density of states, which in doped crystals missed measurements by more, nearly always falling short, and sometimes had the wrong sign.", "Doping only moves the Fermi level in the static crystal's bands, which is crude at 10²¹ per cm³. Phonon drag and polarons are left out, and whether the crystal can be so doped or so heated isn't calculated.", "The remaining notes are on the crystal's structure and ground state.", "The gap in r²SCAN is typically 20 to 30% too narrow, by our tests."], "caution": "Some of these results are doubtful; see the notes after them.", "structure": {"cell": {"a": 4.347, "c": 7.117}, "sites": [["Ca", "1a", 0, 0, 0], ["Mg", "2d", "1/3", "2/3", 0.3662], ["As", "2d", "1/3", "2/3", 0.7492]], "relaxed_in": "r²SCAN", "starting_structure": "a measured one from the Crystallography Open Database"}, "values": {"net_doping_per_cm3": [1e+18, 1e+19, 1e+20, 1e+21], "seebeck_coefficient_microvolt_per_K": {"300 K": [396, 212, 91, 38], "600 K": [524, 330, 167, 75], "900 K": [606, 410, 230, 107]}, "seebeck_coefficient_with_scattering_by_density_of_states_microvolt_per_K": {"300 K": [313, 136, 32, 11], "600 K": [427, 235, 82, 25], "900 K": [500, 305, 131, 40]}, "seebeck_coefficient_by_axis_microvolt_per_K": {"a": {"300 K": [418, 235, 109, 42], "600 K": [554, 360, 189, 81], "900 K": [633, 436, 251, 115]}, "c": {"300 K": [384, 199, 74, 33], "600 K": [501, 308, 146, 65], "900 K": [580, 384, 207, 94]}}, "conductivity_over_relaxation_time_1e18_per_ohm_m_s": {"300 K": [0.066, 0.61, 4.7, 33], "600 K": [0.051, 0.5, 4.4, 33], "900 K": [0.044, 0.43, 4.0, 33]}, "conductivity_over_relaxation_time_by_axis_1e18_per_ohm_m_s": {"a": {"300 K": [0.034, 0.33, 3.3, 30], "600 K": [0.033, 0.33, 3.3, 30], "900 K": [0.032, 0.32, 3.2, 30]}, "c": {"300 K": [0.13, 1.2, 7.6, 39], "600 K": [0.087, 0.84, 6.6, 39], "900 K": [0.066, 0.65, 5.7, 38]}}, "undoped_seebeck_coefficient_microvolt_per_K": {"900 K": -321}, "undoped_seebeck_coefficient_with_scattering_by_density_of_states_microvolt_per_K": {"900 K": 316}, "undoped_seebeck_coefficient_by_axis_microvolt_per_K": {"a": {"900 K": -647}, "c": {"900 K": 670}}, "undoped_conductivity_over_relaxation_time_1e18_per_ohm_m_s": {"900 K": 0.0001}, "undoped_conductivity_over_relaxation_time_by_axis_1e18_per_ohm_m_s": {"a": {"900 K": 0.00012}, "c": {"900 K": 7.6e-05}}, "undoped_carriers_of_each_sign_per_cm3": {"900 K": 910000000000000.0}, "fermi_level_below_the_valence_band_top_eV": {"300 K": [-0.05, 0.02, 0.13, 0.39], "600 K": [-0.17, -0.05, 0.1, 0.38], "900 K": [-0.33, -0.15, 0.05, 0.36]}, "conductivity_mass_in_electron_masses": {"300 K": [0.43, 0.46, 0.6, 0.85], "600 K": [0.55, 0.57, 0.64, 0.85], "900 K": [0.65, 0.65, 0.7, 0.86]}, "seebeck_mass_in_electron_masses": {"300 K": [0.47, 0.49, 0.69, 1.3], "600 K": [0.63, 0.65, 0.77, 1.3], "900 K": [0.8, 0.81, 0.89, 1.3]}, "highest_power_factor_over_relaxation_time_1e10_W_per_m_K2_s": {"300 K": 4.8, "600 K": 18, "900 K": 37}, "doping_at_that_power_factor_per_cm3": {"300 K": 1e+21, "600 K": 1e+21, "900 K": 1e+21}, "seebeck_coefficient_at_that_power_factor_microvolt_per_K": {"300 K": 38, "600 K": 75, "900 K": 107}, "with_a_coefficient_of_at_least_100_microvolt_per_K": {"highest_power_factor_over_relaxation_time_1e10_W_per_m_K2_s": {"300 K": 3.8, "600 K": 15}, "doping_at_that_power_factor_per_cm3": {"300 K": 8e+19, "600 K": 4e+20}, "seebeck_coefficient_at_that_power_factor_microvolt_per_K": {"300 K": 100, "600 K": 100}}, "gap_of_these_bands_eV": 1.84}, "ground_state": {"method": "r²SCAN", "program": "dft", "energy_above_hull_meV_per_atom": 0, "magnetic_order": "none"}, "notes_on_the_results": {"notes": ["The bands are r²SCAN's, corrected by a fit to HSE06's own levels at 46 k-points. Near the edges the fit misses a point that is left out of it by about 3 meV, on average.", "The bands have a gap of 1.84 eV, against a gap of 1.61 eV in r²SCAN with spin–orbit coupling.", "Within 0.3 eV of their top, the valence bands have maxima at Γ (one valley) and at Γ (one valley, 0.11 eV lower).", "The undoped values hang on the gap, and the coefficient above all on the assumption that electrons and holes have the same relaxation time. At 900 K the two sets disagree even in its sign, so the bands alone don't settle it. At 900 K they hold only for a perfect crystal, since a real one's defects can outnumber so few carriers. At 900 K the coefficient can be tens of μV/K off, since the sums count no state over 18 kT from the Fermi level. At 300 and 600 K the gap is too wide for the sums to give them.", "The highest power factor is sought among the dopings of 10¹⁷ to 10²¹ per cm³ that give the coefficient the carriers' own sign, and leave the Fermi level within 0.5 eV of the gap. At 300, 600 and 900 K it is still rising at one of those limits. At 300 and 600 K its coefficient is under 100 μV/K in size, so the carriers' own conduction of heat would leave a poor thermoelectric."], "on_the_method": {"known_error": "In our only tests with gaps over 1 eV in r²SCAN, on three oxides and TiCoSb, whose gaps reach 2.2 eV, it fell short of all 14 measured coefficients, typically by a third."}}, "run_times": {"this_property": ["r²SCAN+SOC single point with band energies, 5 runs (5 atoms, 108 k-points): from 8 s (bands at 54 k-points) to 15 s (bands at 174 k-points) on 16 vCPUs (AMD EPYC), summing to 58 s.", "r²SCAN+SOC single point with band energies, 3 runs (5 atoms, 108 k-points): from 10 s (bands at 4 k-points) to 13 s (bands at 11 k-points) on 4 vCPUs (AMD EPYC), summing to 35 s.", "Gaussian-process model of a hybrid's correction to the bands, 3 runs: 1 to 2 s each on 4 vCPUs (AMD EPYC), summing to 4 s.", "HSE06+SOC single point with band energies, 2 runs (5 atoms, 75 k-points, light settings): 65 s (bands at 19 k-points) and 69 s (bands at 15 k-points) on 16 vCPUs (AMD EPYC).", "BoltzTraP2, band interpolation and Boltzmann transport (5 atoms, 6 bands, 546 irreducible k-points): 28 s on 4 vCPUs (AMD EPYC).", "BoltzTraP2, band interpolation and search for valleys (5 atoms, 6 bands, 546 irreducible k-points): 26 s on 4 vCPUs (AMD EPYC).", "Together these used 57 vCPU-minutes."]}}